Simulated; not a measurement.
{"formula": "Fe3Ge", "space_group": "Pm-3m", "property": "dilute substitutional solute", "of": {"solute": "Nb"}, "method": {"name": "r²SCAN supercell, relaxed in a fixed cell and corrected for its strain", "program": "dft", "known_error": "In pure non-magnetic metals, plain r²SCAN missed 22 measured heats of solution by 0.13 eV on average and up to 0.5, 32 changes of volume by 0.6 Å³ and up to 3.8, with transition metals' the worst, and 18 bindings with a vacancy by 0.07 eV and up to 0.2, and all three heats at saturation were 0.3 to 0.7 eV too high; no compound was checked; no magnet was checked in this functional."}, "notes": ["Those differ slightly, which adds to the error of any difference between the runs, and can by itself fail a check.", "One atom of Nb took the place of one of Fe or Ge in a ferromagnetic supercell of 64 atoms that repeats every 10.4 Å, and the atoms were relaxed in the fixed cell. Each of two unlike sites was calculated.", "The remaining notes are on the crystal's structure and ground state.", "r²SCAN can give a metal moments that are too large, or that the real one lacks, and can choose the wrong order."], "structure": {"cell": {"a": 3.663}, "sites": [["Fe", "3c", 0, 0.5, 0.5], ["Ge", "1a", 0, 0, 0]], "relaxed_in": "r²SCAN", "starting_structure": "a calculated one from the Materials Project"}, "values": {"replaces": "Fe", "heat_of_solution_from_its_element_eV": -0.09, "chemical_potential_of_the_replaced_atom_for_that_heat_from_its_element_eV": -0.1, "heat_of_solution_at_saturation_eV": 0.84, "change_of_volume_Å3_per_solute_atom": 7.8, "solute_moment_μB": -0.2}, "ground_state": {"method": "r²SCAN", "program": "dft", "energy_above_hull_meV_per_atom": 0, "magnetic_order": "ferromagnetic"}, "notes_on_the_results": {"notes": ["Its heat of solution on Fe is −0.09 eV, counted from bcc Nb (space group Im-3m), so dissolving it gives off heat. That is for the growth of the host that favours the solute most, with a chemical potential, counted from the element at 0 K, of −0.10 eV for Fe, in equilibrium with elemental Ge. The heat would be 1.65 eV on Ge, in the growth that favours each. So those differences needn't be site preferences. The Nb prefers the site of Fe to that of Ge by 1.94 eV where the host is grown poorest in Fe, and the site of Fe to that of Ge by 1.67 eV where it is poorest in Ge. At saturation the heat on Fe is 0.84 eV, with chemical potentials, counted from the elements at 0 K, of −0.87 eV for Nb and −0.03 eV for Fe, in equilibrium with solid Fe₉Ge (structure by analogy) and solid NbFeGe from our own calculations. That heat depends on how stable solid Fe₉Ge and solid NbFeGe really are, for which only a predicted structure was used. The higher the heat at saturation, the less dissolves.", "With the Nb on Fe, relaxing moves the nearest atoms: 8 Fe by 0.07 Å outwards; 4 Ge by 0.06 Å outwards. The Nb stays on the site, and as nearest neighbours has 4 Ge at 2.65 Å and 8 Fe at 2.66 Å. By the cell's stress and the host's bulk modulus, each atom of Nb would swell the crystal by 7.8 Å³, or 63% of a mean atom's volume. For the fixed cell's strain, 0.03 eV has been taken off its energy there. For a large misfit, larger cells changed the heats by up to 0.2 eV in our three tests, and may change them by more. The Nb has a moment of 0.22 μB, against the host's. It changes the crystal's net moment by −3.45 μB.", "On Ge the Nb would change the volume by +3.6 Å³, has a moment of 0.91 μB against the host's, and has 12 Fe at 2.64 Å.", "No site between the atoms was calculated. Each cell was relaxed again after the Nb had been pushed 0.3 Å off its place, so that no symmetry could hold it. That gained no more than 0.02 eV. A lower form may still have been missed. Zero-point motion and the entropy of vibrations are left out."]}, "run_times": {"this_property": ["Choice of a supercell: 2 s on 16 vCPUs (AMD EPYC).", "r²SCAN single point, 3 runs (4 atoms, 3,456 k-points, spin-polarised): 7 to 13 s each on 4 vCPUs (AMD EPYC), summing to 32 s.", "r²SCAN single point, 5 runs (64 atoms, spin-polarised): from 30 s (3×3×3 k-mesh) to 3.0 min (6×6×6 k-mesh) on 16 vCPUs (AMD EPYC), summing to 6.7 min.", "r²SCAN relaxation in a fixed cell, 6 runs (64 atoms, 3×3×3 k-mesh, spin-polarised): from 36 s (4 steps) to 5.4 min (6 steps) on 16 vCPUs (AMD EPYC), summing to 13 min.", "r²SCAN single point (64 atoms, 3×3×3 k-mesh, spin-polarised): 92 s on 16 vCPUs (AMD EPYC).", "Together these used 5.7 vCPU-hours.", "Its runs, timed or not, include those on the perfect crystal, but not any shared ones behind its elements' energies and its competing phases."]}}